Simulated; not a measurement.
{"material": "amorphous Sn₀.₆Al₀.₄O₁.₈ on GaN", "family": "amorphous insulators on GaN and silicon carbide", "design": {"channel": "GaN", "host": "Sn", "guest": "Al", "share": 0.4, "nitrogen": 0}, "what": "one cell of amorphous Sn₀.₆Al₀.₄O₁.₈", "formula": "Al16Sn24O72", "method": "Quenched from the melt with the learned potential PET-MAD, which also gave the vibrations, and relaxed with its cell in r²SCAN (our DFT code). The gap with vibrations is from one snapshot, so its difference from the gap at rest is noisy. A gap is at Γ. It passes over one filled level for every 20 anions, and up to as many empty ones that are spread over fewer than ten atoms. The optical permittivity is from r²SCAN in VASP.", "check_against_measurements": {"summary": "Barriers for holes were compared with 18 photoemission values from three groups, mostly of simple oxides on GaN. A change of insulator within one group's values was 0.63 eV off, against 1.03 eV for predicting no change, but among the metal oxides alone it was hardly better than predicting no change. Barriers for electrons failed the same check (1.6 eV off, no better than no change), and oxynitrides, the interface's own dipole and the other properties are unchecked.", "properties": {"barrier for holes": {"bar": "missed, with an error in a change of 0.63 eV, where 0.5 was allowed and predicting no change gives 1.03", "least_change_taken_as_resolved": "0.65 eV"}}, "failed": {"barrier for electrons": "an error in a change of 1.63 eV, against a bar of 0.50 and 1.60 for predicting no change"}}, "known_limit": "Against 12 measured cases on GaN and SiC, ten of this method's conduction edges were within about 0.8 eV, as often high as low. MgO's was about 3 eV too low, and that of an oxide of Al and Ti 1.5 eV too high. So a change in the barrier for electrons between insulators was no better than predicting none.", "caveats": ["By our own rule, a cell is partly crystallised if its cations' strongest Bragg peak is over half a perfect crystal's. Glassy ones have 0.15 to 0.4 of it, and some lie between.", "The hybrid's gaps of these glasses can miss those of real films by about 2 eV either way. Silica's is 9.9 eV against a measured 8.9 (Afanas'ev and Stesmans, 2000), and MgO's barriers on GaN are 2.3 eV for holes and 0.1 for electrons, against a measured 1.2 and 2.8 (Supardan and colleagues, 2019)."], "quench_ps": 14.4, "partly_crystallised": false, "density_g_cm3": 5.11, "optical_permittivity_zz": 3.55, "gap_ev": {"r2scan": 2.069, "hse06": 3.128, "dielectric_dependent_pbe0": 4.175, "dielectric_dependent_pbe0_with_vibrations": 3.669}, "cations": {"Al": {"anions_around": 4.5, "median_bond_angstrom": 1.819}, "Sn": {"anions_around": 5.833, "median_bond_angstrom": 2.069}}, "largest_force_left_ev_angstrom": 0.045, "structure_from_learned_potential": {"lattice_angstrom": [[11.347, 0.0, 0.0], [0.0, 11.347, 0.0], [0.0, 0.0, 11.347]], "sites_fractional": [["O", 0.6602, 0.9569, 0.5216], ["O", 0.3946, 0.9952, 0.4422], ["O", 0.7123, 0.702, 0.636], ["O", 0.3751, 0.7855, 0.3497], ["Sn", 0.4112, 0.6647, 0.4788], ["Sn", 0.1252, 0.1755, 0.4179], ["Al", 0.2213, 0.9528, 0.6019], ["Sn", 0.995, 0.7893, 0.7167], ["O", 0.7253, 0.3793, 0.0177], ["O", 0.3964, 0.3433, 0.3334], ["O", 0.0858, 0.2153, 0.7802], ["Sn", 0.0175, 0.0504, 0.8177], ["O", 0.2412, 0.1614, 0.0841], ["O", 0.9433, 0.3066, 0.52], ["O", 0.5219, 0.6087, 0.3385], ["Sn", 0.7576, 0.5541, 0.7391], ["Al", 0.5258, 0.9205, 0.4336], ["O", 0.1501, 0.0213, 0.9352], ["O", 0.8184, 0.9482, 0.2011], ["Al", 0.6308, 0.834, 0.628], ["O", 0.623, 0.2131, 0.8273], ["Al", 0.0195, 0.4504, 0.2554], ["O", 0.6117, 0.4346, 0.6804], ["Sn", 0.2987, 0.3988, 0.4804], ["O", 0.5163, 0.7953, 0.9819], ["O", 0.5839, 0.8852, 0.2939], ["Sn", 0.4699, 0.506, 0.7632], ["O", 0.8118, 0.2127, 0.1449], ["O", 0.272, 0.8061, 0.5843], ["O", 0.1422, 0.7756, 0.3356], ["O", 0.0234, 0.5299, 0.4038], ["O", 0.8807, 0.1719, 0.8571], ["O", 0.5913, 0.912, 0.7473], ["Al", 0.0611, 0.5368, 0.8017], ["O", 0.8285, 0.1199, 0.3918], ["O", 0.5264, 0.7926, 0.5224], ["O", 0.3349, 0.208, 0.8519], ["O", 0.7267, 0.0335, 0.9894], ["O", 0.6394, 0.4143, 0.2143], ["Sn", 0.8722, 0.903, 0.03], ["Sn", 0.2312, 0.3041, 0.7489], ["Sn", 0.7388, 0.2081, 0.9776], ["O", 0.3523, 0.7726, 0.1318], ["Sn", 0.2954, 0.7283, 0.7399], ["O", 0.1899, 0.441, 0.8565], ["O", 0.865, 0.8702, 0.6058], ["O", 0.3416, 0.4109, 0.1025], ["O", 0.1635, 0.3467, 0.3567], ["Sn", 0.8428, 0.7045, 0.5143], ["O", 0.6727, 0.7325, 0.1613], ["Sn", 0.1832, 0.4885, 0.0354], ["Al", 0.8173, 0.2778, 0.4217], ["Sn", 0.5329, 0.4087, 0.065], ["O", 0.9729, 0.0428, 0.076], ["O", 0.5164, 0.5853, 0.0733], ["O", 0.7988, 0.5944, 0.9537], ["O", 0.1497, 0.0012, 0.4714], ["Sn", 0.557, 0.4272, 0.3675], ["Al", 0.7298, 0.8378, 0.262], ["O", 0.1316, 0.6743, 0.7619], ["Sn", 0.1495, 0.7466, 0.1582], ["Sn", 0.9303, 0.2664, 0.7006], ["O", 0.4577, 0.4829, 0.5009], ["Al", 0.9213, 0.6014, 0.0438], ["O", 0.372, 0.6215, 0.8652], ["O", 0.2075, 0.2624, 0.5624], ["O", 0.9566, 0.0929, 0.6438], ["Sn", 0.2652, 0.2813, 0.2061], ["O", 0.8969, 0.5021, 0.1588], ["O", 0.9698, 0.7535, 0.0841], ["O", 0.3025, 0.0458, 0.6891], ["Sn", 0.8119, 0.0398, 0.5522], ["Al", 0.1292, 0.0585, 0.0961], ["O", 0.8089, 0.3805, 0.7617], ["O", 0.0334, 0.1259, 0.2747], ["Al", 0.7954, 0.3769, 0.1697], ["O", 0.1811, 0.9287, 0.1742], ["O", 0.8096, 0.7611, 0.3628], ["O", 0.1206, 0.5738, 0.1956], ["Sn", 0.4979, 0.7343, 0.2172], ["Al", 0.1165, 0.6558, 0.4312], ["Sn", 0.2638, 0.9407, 0.3379], ["Al", 0.888, 0.0957, 0.2239], ["Al", 0.9708, 0.462, 0.5345], ["Al", 0.6781, 0.2983, 0.7099], ["O", 0.0255, 0.5342, 0.954], ["O", 0.0199, 0.7086, 0.5469], ["O", 0.3442, 0.4074, 0.6683], ["O", 0.1077, 0.9244, 0.7102], ["Al", 0.4829, 0.2198, 0.906], ["O", 0.4776, 0.3865, 0.8936], ["O", 0.8339, 0.5314, 0.5585], ["Sn", 0.6507, 0.6716, 0.9903], ["O", 0.7583, 0.2004, 0.6193], ["O", 0.3179, 0.8459, 0.8706], ["O", 0.4689, 0.0522, 0.9265], ["O", 0.8864, 0.3537, 0.3048], ["Al", 0.3648, 0.7318, 0.9803], ["O", 0.1083, 0.3624, 0.1413], ["O", 0.7396, 0.8209, 0.9458], ["O", 0.0388, 0.4371, 0.6767], ["O", 0.9198, 0.632, 0.7591], ["Sn", 0.3093, 0.026, 0.8586], ["O", 0.9395, 0.8974, 0.8592], ["O", 0.2636, 0.1328, 0.316], ["Sn", 0.6016, 0.9356, 0.9133], ["O", 0.676, 0.332, 0.4444], ["O", 0.422, 0.6411, 0.6548], ["O", 0.2144, 0.6687, 0.0092], ["O", 0.5433, 0.2331, 0.0508], ["O", 0.2484, 0.5772, 0.47], ["O", 0.6111, 0.6053, 0.8274]]}, "structure_after_r2scan": {"lattice_angstrom": [[11.479, 0.234, -0.079], [0.234, 11.065, -0.297], [-0.079, -0.297, 11.355]], "sites_fractional": [["O", 0.6653, 0.9607, 0.5241], ["O", 0.4049, 0.0048, 0.431], ["O", 0.7161, 0.7037, 0.6347], ["O", 0.356, 0.7718, 0.3484], ["Sn", 0.4047, 0.672, 0.4857], ["Sn", 0.1187, 0.1816, 0.4109], ["Al", 0.2128, 0.9719, 0.6159], ["Sn", 0.9953, 0.7888, 0.717], ["O", 0.7205, 0.385, 0.0212], ["O", 0.399, 0.3315, 0.3336], ["O", 0.0816, 0.2248, 0.7856], ["Sn", 0.011, 0.0565, 0.8201], ["O", 0.2599, 0.1241, 0.0861], ["O", 0.9565, 0.2945, 0.5082], ["O", 0.5212, 0.6072, 0.3448], ["Sn", 0.7616, 0.5609, 0.7431], ["Al", 0.5359, 0.9293, 0.4372], ["O", 0.1286, 0.0344, 0.9463], ["O", 0.8098, 0.9428, 0.1957], ["Al", 0.6313, 0.8378, 0.625], ["O", 0.6264, 0.2114, 0.8183], ["Al", 0.0249, 0.4392, 0.2481], ["O", 0.6084, 0.4322, 0.674], ["Sn", 0.3009, 0.3962, 0.4822], ["O", 0.5173, 0.7957, 0.9666], ["O", 0.5901, 0.8762, 0.3012], ["Sn", 0.4681, 0.5072, 0.7611], ["O", 0.8064, 0.2104, 0.1435], ["O", 0.2834, 0.8268, 0.5997], ["O", 0.1202, 0.7691, 0.3416], ["O", 0.0208, 0.5242, 0.3982], ["O", 0.8768, 0.1784, 0.856], ["O", 0.5896, 0.9241, 0.742], ["Al", 0.0694, 0.5373, 0.7983], ["O", 0.838, 0.1115, 0.386], ["O", 0.5251, 0.7983, 0.5202], ["O", 0.3327, 0.2301, 0.8813], ["O", 0.7265, 0.0315, 0.9805], ["O", 0.6371, 0.418, 0.2176], ["Sn", 0.8637, 0.8985, 0.0221], ["Sn", 0.2388, 0.2822, 0.7417], ["Sn", 0.7378, 0.2088, 0.9732], ["O", 0.3835, 0.822, 0.1377], ["Sn", 0.2938, 0.7437, 0.7519], ["O", 0.1981, 0.4401, 0.8476], ["O", 0.867, 0.8694, 0.6043], ["O", 0.3478, 0.404, 0.1048], ["O", 0.1647, 0.3478, 0.3462], ["Sn", 0.8437, 0.6977, 0.5122], ["O", 0.6774, 0.7194, 0.1595], ["Sn", 0.1914, 0.4819, 0.0305], ["Al", 0.8205, 0.275, 0.417], ["Sn", 0.5341, 0.4121, 0.0668], ["O", 0.9634, 0.0321, 0.0812], ["O", 0.5091, 0.5936, 0.0742], ["O", 0.7976, 0.5839, 0.942], ["O", 0.16, 0.0104, 0.4729], ["Sn", 0.5542, 0.4222, 0.3694], ["Al", 0.7341, 0.8302, 0.2592], ["O", 0.1357, 0.6777, 0.7649], ["Sn", 0.122, 0.7405, 0.1683], ["Sn", 0.9359, 0.2726, 0.6952], ["O", 0.4536, 0.4838, 0.5012], ["Al", 0.9175, 0.5874, 0.0366], ["O", 0.368, 0.6313, 0.8704], ["O", 0.2052, 0.2645, 0.5532], ["O", 0.9609, 0.0919, 0.6413], ["Sn", 0.2751, 0.2718, 0.2007], ["O", 0.9004, 0.4891, 0.15], ["O", 0.9586, 0.7445, 0.0828], ["O", 0.2701, 0.0797, 0.7202], ["Sn", 0.8193, 0.0371, 0.5463], ["Al", 0.1163, 0.056, 0.1128], ["O", 0.8088, 0.3842, 0.7596], ["O", 0.0338, 0.1267, 0.2606], ["Al", 0.7925, 0.3765, 0.1725], ["O", 0.168, 0.919, 0.1822], ["O", 0.8181, 0.7602, 0.3627], ["O", 0.115, 0.5606, 0.1907], ["Sn", 0.5014, 0.7303, 0.224], ["Al", 0.1111, 0.6491, 0.4316], ["Sn", 0.2742, 0.9413, 0.3335], ["Al", 0.8837, 0.0895, 0.2194], ["Al", 0.9755, 0.457, 0.5266], ["Al", 0.6808, 0.2984, 0.7077], ["O", 0.0344, 0.5356, 0.9508], ["O", 0.0184, 0.6974, 0.552], ["O", 0.3519, 0.3893, 0.6669], ["O", 0.1043, 0.9251, 0.7141], ["Al", 0.4888, 0.2232, 0.8983], ["O", 0.4861, 0.3937, 0.8929], ["O", 0.8356, 0.5228, 0.5521], ["Sn", 0.6477, 0.6679, 0.9879], ["O", 0.7669, 0.2055, 0.6093], ["O", 0.306, 0.8638, 0.8913], ["O", 0.4694, 0.0585, 0.9169], ["O", 0.8858, 0.3529, 0.3046], ["Al", 0.3667, 0.7482, 0.9943], ["O", 0.121, 0.3436, 0.125], ["O", 0.7368, 0.8113, 0.938], ["O", 0.0368, 0.4361, 0.6709], ["O", 0.9231, 0.6342, 0.7609], ["Sn", 0.2959, 0.0524, 0.9061], ["O", 0.9351, 0.8998, 0.8567], ["O", 0.2567, 0.1286, 0.3083], ["Sn", 0.5985, 0.934, 0.9086], ["O", 0.6768, 0.3225, 0.4351], ["O", 0.4167, 0.6464, 0.6592], ["O", 0.2334, 0.6699, 0.0432], ["O", 0.5521, 0.2326, 0.0436], ["O", 0.2451, 0.5772, 0.4755], ["O", 0.6087, 0.6099, 0.8215]]}, "run_times": ["r²SCAN and HSE06 on the channel's crystal in our DFT code (4 atoms): 11 s on 16 vCPUs (Intel Xeon).", "melt, quench and vibrations of the glass with PET-MAD, 6 runs (112 atoms): 1,920 to 2,768 s each on 4 vCPUs (AMD EPYC).", "r²SCAN relaxation of the glass in our DFT code, 6 runs (112 atoms): 139 to 294 s each on 16 vCPUs (AMD EPYC, Intel Xeon).", "levels of the glass in our DFT code, once with HSE06 and twice with dielectric-dependent PBE0, 6 runs (112 atoms): 239 to 422 s each on 16 vCPUs (AMD EPYC, Intel Xeon).", "melt and quench of the insulator on the channel with PET-MAD, 10 runs (303 atoms): 1,075 to 1,761 s each on 16 vCPUs (AMD EPYC).", "r²SCAN relaxation of the stack in our DFT code, 10 runs (393 atoms): 393 to 1,209 s each on 16 vCPUs (Intel Xeon)."]}